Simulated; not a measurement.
{"formula": "Ba4Bi3F17", "space_group": "P1", "property": "surface energy and band edges", "of": {"face": "(2 1 -1)", "terminations": ["6 F (out of 8 F), with 13 F at 0.88 Å beneath it as cut", "2 F (out of 8 F), with F at 0.56 Å beneath it as cut"]}, "method": {"name": "r²SCAN on a slab", "program": "dft"}, "notes": ["The cut shares one plane's atoms unevenly between the two sides, and a face that ends in a whole plane can have very different values.", "The slab's two sides differ, so its energy and stress are their means, and any pair of numbers is in the order of the terminations.", "The slab is bare and stoichiometric. A learned potential (PET-OMat) chose its cut.", "The values leave out spin–orbit coupling.", "The remaining notes are on the crystal's structure and ground state.", "Without spin–orbit coupling, the gap in r²SCAN of a compound of Pb, Bi or Po can be far wider than the real one, as it is in PbTe and Bi₂Te₃.", "With spin–orbit coupling a gap in r²SCAN is usually too narrow, so it needn't be nearer the real one than the gap without."], "caution": "Some of these results are doubtful; see the notes after them.", "values": {"mean_surface_energy_J_per_m2": null, "ionisation_energy_eV": null, "electron_affinity_eV": null}, "structure": {"cell": {"a": 9.43, "b": 9.477, "c": 9.53, "alpha": 72.69, "beta": 72.76, "gamma": 72.93}, "sites": [["Ba", "1a", 0, 0, 0], ["Ba", "1a", 0.0394, 0.6259, 0.791], ["Ba", "1a", 0.1968, 0.9508, 0.3683], ["Ba", "1a", 0.2467, 0.5773, 0.1722], ["Ba", "1a", 0.3677, 0.2018, 0.9396], ["Ba", "1a", 0.4191, 0.8372, 0.7455], ["Ba", "1a", 0.5709, 0.1577, 0.3276], ["Ba", "1a", 0.6165, 0.7824, 0.1115], ["Bi", "1a", 0.1219, 0.2722, 0.5979], ["Bi", "1a", 0.4618, 0.5055, 0.5209], ["Bi", "1a", 0.6911, 0.425, 0.8978], ["Bi", "1a", 0.7808, 0.0663, 0.671], ["Bi", "1a", 0.8422, 0.7349, 0.4421], ["Bi", "1a", 0.9254, 0.3511, 0.2187], ["F", "1a", 0.0396, 0.0467, 0.6725], ["F", "1a", 0.0479, 0.8139, 0.2694], ["F", "1a", 0.0506, 0.5437, 0.5105], ["F", "1a", 0.0977, 0.1521, 0.1317], ["F", "1a", 0.1226, 0.2832, 0.3431], ["F", "1a", 0.1315, 0.4352, 0.0371], ["F", "1a", 0.171, 0.7472, 0.9208], ["F", "1a", 0.2314, 0.1038, 0.7955], ["F", "1a", 0.2624, 0.4039, 0.7012], ["F", "1a", 0.288, 0.7154, 0.6022], ["F", "1a", 0.3127, 0.8894, 0.0546], ["F", "1a", 0.3294, 0.0623, 0.5109], ["F", "1a", 0.3506, 0.3845, 0.413], ["F", "1a", 0.3827, 0.6791, 0.3189], ["F", "1a", 0.4477, 0.0321, 0.1936], ["F", "1a", 0.4831, 0.346, 0.0776], ["F", "1a", 0.5055, 0.4837, 0.7663], ["F", "1a", 0.5211, 0.6265, 0.9786], ["F", "1a", 0.5655, 0.2349, 0.6089], ["F", "1a", 0.573, 0.9713, 0.8394], ["F", "1a", 0.6019, 0.6942, 0.4552], ["F", "1a", 0.6511, 0.4371, 0.3142], ["F", "1a", 0.6645, 0.9348, 0.5453], ["F", "1a", 0.7065, 0.174, 0.8752], ["F", "1a", 0.7568, 0.6334, 0.7144], ["F", "1a", 0.7626, 0.9102, 0.233], ["F", "1a", 0.7983, 0.244, 0.1051], ["F", "1a", 0.8152, 0.535, 0.0157], ["F", "1a", 0.8529, 0.8692, 0.8865], ["F", "1a", 0.8638, 0.3084, 0.5902], ["F", "1a", 0.8667, 0.1338, 0.3947], ["F", "1a", 0.914, 0.5937, 0.2555], ["F", "1a", 0.9549, 0.8435, 0.5646], ["F", "1a", 0.9722, 0.3331, 0.8182]], "relaxed_in": "r²SCAN", "starting_structure": "a calculated one from the Materials Project", "slab": {"atoms": 240, "thickness_A": 17.3, "surface_cell": {"a": 14.72, "b": 15.31, "gamma": 103.8}}}, "ground_state": {"method": "r²SCAN", "program": "dft", "energy_above_hull_meV_per_atom": 0, "magnetic_order": "none"}, "notes_on_the_results": {"notes": ["As cut, the slab has an electric field inside, from a polar cut or from charge that passes between its sides, and it wasn't relaxed. Another termination of this face needn't have one. Such a field tilts a slab's levels, and makes its energy depend on its thickness. So its figures are unreliable, and none is given as a value.", "The cut breaks 13.3 Ba–F (2.63 to 3.25 Å) and 5.9 Bi–F (2.29 to 2.62 Å) bonds per nm², besides 1.8 F–F (2.82 to 2.88 Å) contacts, for the two new faces together.", "The remaining notes are on the crystal's structure and ground state.", "The ground state's band edges weren't searched for again with spin–orbit coupling, so its gap with that may be too wide."], "on_the_method": {"known_error": "None applies, since it gives no value."}}, "run_times": {"this_property": ["The learned potential PET-OMat, first guess at the structure, which DFT may not use (48 atoms): 12 s on 4 vCPUs (AMD EPYC).", "The learned potential PET-OMat, screening and relaxations of candidate slabs, 8 runs: from 11 s (at most 128 atoms) to 7.2 min (at most 200 atoms, 6 faces) on 16 vCPUs, summing to 25 min.", "r²SCAN single point, 22 runs: from 16 s (48 atoms, 3×3×3 k-mesh) to 20 min (144 atoms, 36 k-points, cell with vacuum) on 16 vCPUs, summing to 93 min.", "r²SCAN single point, 2 runs (240 atoms, 16 k-points, cell with vacuum): 15 to 22 min each on 32 vCPUs (Intel Xeon).", "r²SCAN single point with band energies, 2 runs (48 atoms, bands at 1 k-point): 15 s (8 k-points) and 24 s (12 k-points) on 16 vCPUs (Intel Xeon).", "HSE06 single point with band energies (48 atoms, 8 k-points, bands at 1 k-point): 40 s on 32 vCPUs (Intel Xeon).", "Together these used 51 vCPU-hours.", "These runs were for 10 cuts of its faces together."]}}